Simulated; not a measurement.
{"formula": "Bi2Te3", "space_group": "R-3m", "property": "the elastic constants, and the bulk, shear and Young's moduli", "method": {"name": "small strains, starting from the crystal as relaxed in PBE", "program": "our DFT code", "run_in": "PBE", "as_run": ["Our DFT code strained the relaxed crystal, in PBE."], "by_quantity": ["bulk modulus: PBE, Hill's mean"], "in_general": "The cell is strained slightly along each independent direction, its atoms are relaxed, and the elastic constants are read from the stresses, in the ground state's own method and magnetic order. The moduli are Hill's means for a dense polycrystal at 0 K. They say how a perfect crystal gives at first, and nothing of when it yields or breaks. Our DFT code, VASP or ABINIT gives the forces and stresses, and our own scripts fit the constants to them. Outside our DFT code they also relax the atoms, and they correct VASP's stress for its cutoff."}, "notes": ["Our DFT code strained the relaxed crystal, in PBE."], "caution": "Some of these results are doubtful; see the notes after them.", "structure": {"cell": {"a": 4.444, "c": 32.369}, "sites": [["Bi", "6c", 0, 0, 0.3969], ["Te", "3a", 0, 0, 0], ["Te", "6c", 0, 0, 0.2167]], "relaxed_in": "PBE", "starting_structure": "a measured one from the Crystallography Open Database"}, "values": {"bulk_modulus_in_GPa": 14, "shear_modulus_in_GPa": 10, "Young's_modulus_in_GPa": 25}, "notes_on_the_results": {"notes": ["Elastic constants in GPa (atoms relaxed under strains of about 1%, x along a and y in the plane of a and b): C₁₁ = 54.2, C₁₂ = 13.7, C₁₃ = 6.9, C₃₃ = 9.2, C₄₄ = 7.3, C₁₄ = −3.9.", "A polycrystal, by Hill's mean: bulk modulus 14.1 GPa, shear modulus 10.5 GPa, Young's modulus 25.2 GPa, Poisson's ratio 0.20. The crystal is so anisotropic that the mean is only a rough guide, since Reuss's and Voigt's bounds put the bulk modulus between 9.1 and 19.2 GPa and the shear modulus between 7.9 and 13.0 GPa."]}, "run_times": {"this_calculation": ["Our DFT code, PBE relaxation in a fixed cell for the elastic constants, 4 runs (5 atoms, 392 k-points): from 11 s (3 steps) to 38 s (4 steps) on 16 vCPUs (Intel Xeon), summing to 83 s.", "Our DFT code, PBE relaxation in a fixed cell for the elastic constants (5 atoms, 392 k-points, 3 steps): 8 s on 4 vCPUs (AMD EPYC).", "Our DFT code, PBE single point for the elastic constants (5 atoms, 392 k-points): 6 s on 4 vCPUs (Intel Xeon).", "Together these used 23 vCPU-minutes."]}}